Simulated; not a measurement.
{"formula": "CsPO2F2", "space_group": "Pnma", "property": "orbital make-up of the electronic states", "method": {"name": "r²SCAN, with Löwdin's projections of the states", "program": "our DFT code", "known_error": "In our tests on 61 crystals, our DFT code and VASP agreed within 0.05 eV on a centre and 1 point on a share nine times in ten, but another choice of orbitals often changes a share by 10 to 60% of itself, and typically moves a centre by 0.1 eV, or by 0.3 for an early metal's d and 0.7 for a metal's p."}, "notes": ["Our DFT code projects the states on free atoms' orbitals, made orthogonal by Löwdin's method, and our own script averages over energy, so counts and shares are approximate.", "A shell's centre is the mean energy of the middle 80% of its filled states, over all its element's atoms, and its marks are the means around their 10% and 90% points. Its count includes its share of the bonds, so a formally empty shell has one too.", "What a shell has below the lowest energy that is counted, as in the 2s bands of N, O and F, is left out, so its count can be short.", "Energies are from the valence-band top, and states are counted down to −12 eV, or −17 for Cs 5p. A shell may have gaps between its marks, so its centre is a mean and needn't be a level. Weight in a distant band can pull a mark far out, and the centre too.", "The shares of the highest filled and the lowest empty state are means over any states that are degenerate with them. Those within 0.3 eV can differ, since a flatter band nearby can outweigh that state.", "The empty d shell of Cs isn't projected on, so the other atoms' shares take in part of that weight.", "These states are calculated without spin–orbit coupling, which would split Cs 5p.", "The remaining notes are on the crystal's structure and ground state.", "The gap in r²SCAN is typically 20 to 30% too narrow, by our tests."], "caution": "Some of these results are doubtful; see the notes after them.", "values": {"filled_shells": {"Cs 5p": {"electrons_per_atom": 6.0, "centre_eV": -5.15, "lower_mark_eV": -5.6, "upper_mark_eV": -4.1}, "P 3p": {"electrons_per_atom": 1.1, "centre_eV": -4.44, "lower_mark_eV": -7.5, "upper_mark_eV": -1.2}, "O 2p": {"electrons_per_atom": 5.0, "centre_eV": -1.5, "lower_mark_eV": -4.5, "upper_mark_eV": -0.1}, "F 2p": {"electrons_per_atom": 5.5, "centre_eV": -4.94, "lower_mark_eV": -7.8, "upper_mark_eV": -2.9}}, "shares_within_0.3_eV_of_the_valence_band_top_percent": {"O 2p": 92, "F 2p": 4, "P 3p": 1, "the rest": 3}, "shares_within_0.3_eV_of_the_conduction_band_bottom_percent": {"O 2p": 3, "F 2p": 2, "the rest": 95}, "shares_of_the_highest_filled_state_percent": {"O 2p": 91, "F 2p": 5, "P 3p": 1, "the rest": 3}, "shares_of_the_lowest_empty_state_percent": {"O 2p": 2, "F 2p": 1, "the rest": 97}}, "structure": {"cell": {"a": 8.315, "b": 6.882, "c": 8.019}, "sites": [["Cs", "4c", 0.1328, 0.25, 0.1432], ["P", "4c", 0.1197, 0.25, 0.6814], ["O", "8d", 0.1188, 0.0619, 0.7699], ["F", "4c", 0.2643, 0.25, 0.5535], ["F", "4c", 0.4811, 0.25, 0.9528]], "relaxed_in": "r²SCAN", "starting_structure": "a measured one from the Crystallography Open Database"}, "ground_state": {"method": "r²SCAN", "program": "our DFT code", "energy_above_hull_meV_per_atom": 0, "magnetic_order": "none"}, "notes_on_the_results": {"notes": ["The highest energy at which Cs 5p holds most of the states is −4.70 eV, and the next band begins 0.40 eV above that.", "The rest of the states lies in shells that aren't named, such as most elements' outer s, or in no orbital, as between the atoms. At the conduction-band bottom it is so large that the named shells are a poor description. Most metals' empty p shells aren't projected on, so their neighbours' counts and shares take in part of that weight."]}, "run_times": {"this_property": ["Our DFT code, r²SCAN single point with density of states (24 atoms, 36 k-points, 392-point k-mesh for the density of states): 37 s on 16 vCPUs (AMD EPYC)."]}}